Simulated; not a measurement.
{"material": "amorphous SiO₂/largely crystalline HfO₂ with an oxide layer of 75% Pr and 25% P", "family": "dipole layers between amorphous silica and largely crystalline hafnia", "design": {"dopant": "Pr", "codopant": "P", "share": 25}, "added_cations_1e14_per_cm2": {"P": 1.81, "Pr": 5.44}, "method": "Learned potentials made this structure. NEP89 quenched the two films, and PET-MAD relaxed them, and then, with every mass set to 25 u, melted the middle of the stack at 5000 K, held it at 3200 K for 4.5 ps, cooled it to 1400 K in 9 ps and then to 100 K, and relaxed it. r²SCAN in our DFT code at 500 eV (PAW, Γ point, dipole correction) then relaxed it for up to 12 steps, towards 0.12 eV/Å. Atoms tagged 0 stayed where the potentials put them, and those tagged 2 moved as one body. The undoped stacks' and crystalline oxides' values were calculated beforehand in our DFT code, with the same PAW files. A threshold shift is the vacuum step of a blank, which is the same stack with a layer of HfO₂, less this stack's. The learned potential is poor for open 4f shells, so it melted La in place of Pr, and only the DFT relaxation tells the two apart. There Pr is trivalent, with its 4f electrons held in the core, so their levels are left out of the gap. In trials with P alone, no chain of bonds joined the silica to the hafnia in 3 of 16 cells. The shift of such a cell is that of two separate faces with the oxide between them, and not of a bonded gate stack.", "check_against_measurements": "This method missed its check: for six elements, differences between mean shifts were 0.32 V off, where 0.25 was allowed and predicting no change gives 0.44. That supports a large change's direction, and not its size. The other quantities are unchecked. No measured shift was compared for P. No measured shift was compared for Pr.", "limits": "There is no silicon channel, gate metal or fixed charge, and the layer was put at the interface by hand. The potentials have no explicit long-range electrostatics. PET-MAD's energies favour large dipoles more than r²SCAN's do, so it probably exaggerates differences between layers. The slab's free faces can set its gap. The melt's height is fixed by an assumed volume for each oxide, which the added thickness mostly repeats.", "note": "This is one small glass. Its step scatters from glass to glass by 0.6 to 1.2 V, depending on the layer, so only the mean of many is a prediction. A state's shares are as our DFT code divides it among the atoms, and another division would give other shares.", "caution": "Some of these results are doubtful; see the notes after them.", "zero_of_the_shifts": "The blank only adds HfO₂ to HfO₂, which should shift nothing, yet its vacuum step lies 0.26 ± 0.05 V from that of the stack with no layer, for an unknown cause. So the zero of these shifts is unsure by about that much, and those from the blank were mostly more negative than the measured ones.", "threshold_shift_of_all_cells_V": {"mean": -0.484, "standard_error": 0.085, "cells": 127, "mean_from_the_stack_with_no_layer": -0.223}, "r2SCAN": {"vacuum_step_hafnia_less_silica_eV": -2.047, "slab_gap_eV": 3.276, "highest_filled_state_shares": {"O": 0.93, "Si": 0.01, "Hf": 0.0, "P": 0.0, "Pr": 0.06}, "lowest_empty_state_shares": {"O": 0.41, "Si": 0.0, "Hf": 0.57, "P": 0.0, "Pr": 0.02}, "threshold_shift_V": 0.454, "largest_force_left_eV_per_angstrom": 1.981, "dopants": {"P": {"effective_coordination_number": 3.97, "oxygen_bond_angstrom": 1.539, "share_of_its_oxygens_on_Si": 0.12, "share_of_its_oxygens_on_Hf": 0.62}, "Pr": {"effective_coordination_number": 5.46, "oxygen_bond_angstrom": 2.424, "share_of_its_oxygens_on_Si": 0.41, "share_of_its_oxygens_on_Hf": 0.66}}, "Si_O_Si_bridges": 41, "oxygens_on_one_Si": 14, "O_O_bonds": 0}, "structure_from_the_learned_potentials": {"cell_angstrom": [10.5, 10.5, 29.0], "elements": "O O O Si O Si O Si O O O Si Si O Si O Si O O Si O O O Si Si O O O Si Si O Si O Si O Si O Si O Si O O Si O Si O O O O Si O O O O O O O O O O Si O Si O Si O O O O O Si O O O O O Hf O Hf Hf Hf Hf O O O O Hf O O Hf O O Hf O O Hf O O Hf O O O Hf O O O O Hf O Hf Hf O O O Hf O Hf O Hf O Hf O O Hf O O O O O O O O O O Hf Hf O Hf O Hf O O Hf O P O O Pr Pr O O O Pr O O O O Pr O Pr O P O Pr O O", "tags": "0001011001011100000101101101110001101010100110110100101011000011010100011111211122112121222222122211211121212212221112121112222121121121221221121111111111111111111111", "positions_angstrom": [[5.747, 2.725, 7.419], [1.735, 3.892, 5.45], [0.318, 4.396, 7.597], [6.402, 2.917, 8.902], [6.294, 5.914, 7.279], [4.863, 2.944, 11.618], [1.792, 3.946, 9.756], [0.259, 4.372, 5.969], [9.318, 0.576, 5.189], [6.62, 7.882, 11.806], [5.131, 6.697, 5.183], [9.732, 8.814, 10.978], [0.739, 4.954, 9.046], [1.783, 1.849, 11.499], [8.843, 1.992, 5.849], [10.344, 5.91, 5.566], [7.461, 5.685, 8.381], [9.013, 8.357, 5.828], [1.593, 8.544, 7.553], [9.403, 10.11, 13.673], [6.5, 4.325, 5.228], [5.716, 8.916, 9.518], [10.053, 9.981, 12.126], [5.953, 2.95, 5.83], [1.606, 8.028, 9.079], [7.645, 0.745, 11.818], [3.918, 0.04, 8.415], [9.894, 5.014, 9.974], [9.726, 4.36, 11.442], [4.285, 8.964, 8.76], [9.634, 3.344, 5.359], [9.035, 6.769, 6.03], [1.346, 0.962, 8.221], [1.965, 3.41, 11.302], [5.928, 3.535, 12.737], [6.416, 5.857, 5.65], [0.53, 8.791, 10.009], [2.049, 9.017, 6.07], [7.272, 1.684, 9.436], [10.226, 0.905, 8.252], [7.124, 6.605, 9.659], [4.352, 7.884, 7.522], [3.193, 3.701, 6.178], [1.379, 6.438, 9.022], [6.939, 8.122, 10.227], [0.735, 9.336, 5.213], [3.064, 8.426, 9.715], [3.97, 7.607, 18.088], [9.304, 1.963, 7.418], [4.521, 1.392, 16.482], [8.743, 6.346, 7.603], [9.842, 10.011, 7.525], [3.468, 3.852, 11.857], [4.4, 3.028, 5.265], [8.342, 8.957, 10.111], [3.531, 5.275, 6.659], [5.315, 3.261, 10.062], [4.568, 1.41, 11.977], [7.236, 1.981, 5.514], [2.794, 10.474, 6.178], [9.833, 9.723, 5.925], [7.792, 6.409, 5.075], [8.379, 1.506, 10.625], [8.935, 2.915, 11.36], [3.943, 6.858, 6.286], [9.701, 0.96, 9.794], [7.516, 4.09, 8.698], [9.619, 7.449, 11.81], [2.828, 7.73, 5.472], [3.059, 2.506, 7.3], [2.815, 0.906, 7.53], [0.259, 10.011, 14.592], [3.515, 10.278, 19.191], [2.824, 1.522, 16.293], [2.197, 5.205, 19.869], [5.663, 5.375, 19.954], [0.501, 5.404, 23.494], [6.331, 4.15, 16.279], [7.909, 1.282, 19.741], [0.589, 6.513, 19.827], [2.252, 8.068, 22.39], [7.5, 5.404, 23.494], [0.463, 9.764, 17.418], [7.495, 5.481, 18.249], [7.501, 6.657, 21.911], [6.966, 5.94, 14.235], [9.25, 8.068, 22.393], [8.486, 10.244, 16.792], [7.498, 3.933, 22.107], [5.747, 2.817, 22.397], [0.499, 9.183, 22.107], [9.248, 4.256, 23.922], [7.501, 0.152, 23.5], [7.498, 1.406, 21.919], [8.287, 8.915, 13.812], [0.5, 0.151, 23.501], [5.755, 9.505, 23.922], [2.25, 4.254, 23.924], [4.204, 1.544, 19.782], [2.274, 2.313, 20.094], [7.503, 9.185, 22.103], [7.102, 8.258, 18.327], [9.141, 8.739, 17.909], [9.133, 10.219, 19.511], [5.745, 1.449, 23.873], [3.975, 9.691, 13.492], [2.248, 6.697, 23.862], [0.608, 3.222, 19.184], [5.75, 6.699, 23.864], [3.999, 5.404, 23.493], [6.145, 3.876, 18.386], [3.996, 3.931, 22.104], [9.248, 9.503, 23.925], [9.252, 1.447, 23.873], [7.513, 5.896, 16.212], [9.162, 7.47, 20.133], [8.009, 7.083, 12.953], [2.247, 1.444, 23.875], [10.142, 0.64, 16.298], [5.747, 4.258, 23.919], [5.292, 9.321, 18.523], [5.407, 6.731, 16.19], [5.755, 2.774, 20.262], [2.248, 2.814, 22.399], [0.5, 6.656, 21.909], [4.0, 6.657, 21.909], [2.252, 9.502, 23.92], [8.8, 1.025, 14.284], [9.252, 6.697, 23.866], [8.956, 7.289, 16.433], [6.045, 0.293, 19.596], [0.5, 1.404, 21.917], [2.214, 7.835, 20.297], [9.404, 2.671, 20.302], [9.248, 2.816, 22.398], [3.843, 6.327, 19.862], [3.997, 1.405, 21.917], [5.753, 8.068, 22.39], [7.546, 2.498, 18.261], [4.002, 0.151, 23.5], [4.004, 9.184, 22.106], [0.156, 1.684, 18.088], [7.195, 6.781, 19.773], [0.5, 3.931, 22.107], [4.117, 6.497, 16.972], [4.671, 2.321, 17.866], [0.447, 7.491, 18.151], [0.434, 5.868, 16.506], [5.93, 0.105, 13.376], [4.254, 5.232, 17.872], [1.675, 3.649, 17.256], [4.994, 10.382, 16.819], [1.104, 10.32, 19.539], [8.806, 5.121, 12.53], [5.519, 7.94, 20.263], [0.64, 2.298, 15.384], [2.92, 6.394, 16.061], [8.127, 3.306, 13.99], [0.718, 4.17, 12.089], [4.798, 4.461, 14.569], [2.655, 3.682, 14.968], [1.948, 2.812, 15.988], [5.173, 1.943, 15.12], [2.228, 0.115, 12.801], [9.037, 4.709, 15.607], [10.333, 4.985, 18.705]]}, "structure_after_r2SCAN": {"cell_angstrom": [10.5, 10.5, 29.0], "elements": "O O O Si O Si O Si O O O Si Si O Si O Si O O Si O O O Si Si O O O Si Si O Si O Si O Si O Si O Si O O Si O Si O O O O Si O O O O O O O O O O Si O Si O Si O O O O O Si O O O O O Hf O Hf Hf Hf Hf O O O O Hf O O Hf O O Hf O O Hf O O Hf O O O Hf O O O O Hf O Hf Hf O O O Hf O Hf O Hf O Hf O O Hf O O O O O O O O O O Hf Hf O Hf O Hf O O Hf O P O O Pr Pr O O O Pr O O O O Pr O Pr O P O Pr O O", "tags": "0001011001011100000101101101110001101010100110110100101011000011010100011111211122112121222222122211211121212212221112121112222121121121221221121111111111111111111111", "positions_angstrom": [[5.747, 2.725, 7.419], [1.735, 3.892, 5.45], [0.318, 4.396, 7.597], [6.391, 2.932, 8.891], [6.294, 5.914, 7.279], [4.783, 2.865, 11.446], [1.732, 3.88, 9.768], [0.259, 4.372, 5.969], [9.318, 0.576, 5.189], [6.535, 7.841, 11.734], [5.131, 6.697, 5.183], [9.711, 8.755, 10.877], [0.698, 4.913, 9.074], [1.69, 1.776, 11.469], [8.843, 1.992, 5.849], [10.344, 5.91, 5.566], [7.461, 5.685, 8.381], [9.013, 8.357, 5.828], [1.593, 8.544, 7.553], [9.279, 9.939, 13.508], [6.5, 4.325, 5.228], [5.686, 8.933, 9.516], [10.012, 9.926, 12.008], [5.953, 2.95, 5.83], [1.6, 7.976, 9.058], [7.689, 0.726, 11.869], [3.918, 0.04, 8.415], [9.866, 4.95, 10.022], [9.679, 4.309, 11.511], [4.249, 8.962, 8.749], [9.634, 3.344, 5.359], [9.035, 6.769, 6.03], [1.346, 0.962, 8.221], [1.879, 3.319, 11.302], [5.833, 3.516, 12.526], [6.416, 5.857, 5.65], [0.478, 8.746, 9.903], [2.049, 9.017, 6.07], [7.216, 1.698, 9.501], [10.226, 0.905, 8.252], [7.1, 6.576, 9.658], [4.352, 7.884, 7.522], [3.193, 3.701, 6.178], [1.37, 6.387, 9.031], [6.904, 8.095, 10.167], [0.735, 9.336, 5.213], [3.056, 8.366, 9.689], [3.792, 7.051, 17.777], [9.304, 1.963, 7.418], [4.916, 0.692, 15.965], [8.743, 6.346, 7.603], [9.842, 10.011, 7.525], [3.407, 3.785, 11.807], [4.4, 3.028, 5.265], [8.292, 8.943, 10.058], [3.531, 5.275, 6.659], [5.214, 3.321, 9.929], [4.597, 1.314, 11.698], [7.236, 1.981, 5.514], [2.794, 10.474, 6.178], [9.833, 9.723, 5.925], [7.792, 6.409, 5.075], [8.375, 1.491, 10.635], [8.912, 2.862, 11.392], [3.943, 6.858, 6.286], [9.667, 0.946, 9.776], [7.516, 4.09, 8.698], [9.574, 7.392, 11.708], [2.828, 7.73, 5.472], [3.059, 2.506, 7.3], [2.815, 0.906, 7.53], [0.093, 9.528, 14.404], [3.627, 9.6, 18.766], [3.263, 0.935, 15.651], [2.199, 4.459, 19.456], [5.707, 4.652, 19.382], [0.612, 4.656, 23.015], [6.171, 3.806, 15.718], [7.998, 0.631, 19.22], [0.627, 5.884, 19.318], [2.363, 7.321, 21.91], [7.61, 4.657, 23.015], [0.491, 9.214, 17.042], [7.628, 4.791, 17.785], [7.612, 5.91, 21.431], [6.738, 5.942, 14.009], [9.361, 7.32, 21.913], [8.497, 9.813, 16.655], [7.609, 3.186, 21.627], [5.858, 2.07, 21.917], [0.61, 8.436, 21.627], [9.359, 3.509, 23.442], [7.612, -0.595, 23.021], [7.609, 0.659, 21.439], [8.069, 8.877, 13.619], [0.611, -0.596, 23.021], [5.866, 8.758, 23.442], [2.361, 3.507, 23.445], [4.368, 0.842, 19.291], [2.432, 1.611, 19.66], [7.614, 8.438, 21.624], [7.176, 7.428, 17.743], [9.239, 8.173, 17.482], [9.243, 9.543, 19.2], [5.856, 0.702, 23.393], [3.632, 9.41, 13.189], [2.359, 5.95, 23.383], [0.792, 2.669, 18.826], [5.861, 5.952, 23.385], [4.11, 4.657, 23.013], [6.252, 3.23, 17.794], [4.107, 3.184, 21.625], [9.359, 8.756, 23.445], [9.362, 0.7, 23.393], [7.431, 5.583, 15.883], [9.238, 6.777, 19.666], [7.983, 6.984, 12.856], [2.358, 0.697, 23.396], [10.142, 0.228, 16.063], [5.858, 3.511, 23.439], [5.356, 8.595, 18.05], [5.19, 6.342, 15.883], [5.941, 2.035, 19.779], [2.359, 2.067, 21.92], [0.61, 5.909, 21.43], [4.111, 5.91, 21.43], [2.363, 8.755, 23.44], [8.964, 0.848, 14.274], [9.363, 5.95, 23.387], [9.028, 6.854, 15.828], [6.17, -0.429, 19.074], [0.611, 0.657, 21.438], [2.278, 7.096, 19.848], [9.508, 2.006, 19.838], [9.359, 2.069, 21.919], [3.856, 5.597, 19.405], [4.108, 0.658, 21.438], [5.864, 7.321, 21.911], [7.683, 1.907, 17.726], [4.113, -0.596, 23.02], [4.115, 8.437, 21.626], [0.342, 1.118, 17.753], [7.268, 6.047, 19.299], [0.611, 3.184, 21.628], [3.912, 6.006, 16.633], [4.905, 1.616, 17.369], [0.477, 6.846, 17.645], [0.311, 5.21, 16.0], [5.69, -0.436, 12.749], [4.074, 4.694, 17.424], [1.908, 2.953, 16.843], [5.12, 9.638, 16.381], [1.196, 9.764, 19.168], [8.716, 5.055, 12.546], [5.629, 7.214, 19.777], [1.09, 1.555, 14.902], [2.754, 5.941, 15.661], [7.621, 2.739, 13.897], [0.694, 4.14, 12.136], [4.606, 4.811, 13.981], [3.002, 3.194, 14.602], [2.33, 2.229, 15.555], [5.868, 1.092, 14.733], [1.916, 0.218, 13.143], [8.827, 4.255, 15.286], [10.425, 4.33, 18.194]]}, "notes_on_the_results": {"known_limit": "Where our DFT code holds a lanthanide's 4f shell in the core, it uses pslibrary's PAW files with an added f projector. That projector was set by agreement with VASP, so a repeat in VASP isn't wholly independent. "}, "run_times": ["melt and quench of 2 cells with the learned potential PET-MAD, 64 runs (166 atoms): 2,110 to 5,185 s each on 4 vCPUs (AMD EPYC, Intel Xeon).", "r²SCAN relaxation in our DFT code, 127 runs (166 atoms): 153 to 1,042 s each on 16 vCPUs (AMD EPYC, Intel Xeon).", "HSE06 single point in our DFT code, 4 runs (166 atoms): 473 to 722 s each on 16 vCPUs (AMD EPYC)."]}